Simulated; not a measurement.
{"formula": "CsScSnI6", "space_group": "P312", "property": "effective masses", "method": {"name": "r²SCAN+rVV10 without spin–orbit coupling or phonons, as the bare bands' conductivity masses, averaged over each edge's carriers at 300 K", "program": "The DFT code and BoltzTraP2 26.3.1"}, "notes": ["A carrier's mass is the harmonic mean over directions.", "The distance to the next band is the least at one k-point, among the states within 0.1 eV of the edge.", "Spin–orbit coupling on its heavy atoms can change the masses markedly.", "Coordinates of k are in the reciprocal axes of the conventional cell.", "The remaining notes are on the crystal's structure and ground state.", "The gap of a halide in r²SCAN+rVV10 is typically 25 to 35% too narrow, by our tests.", "With spin–orbit coupling a gap in r²SCAN+rVV10 is usually too narrow, so it needn't be nearer the real one than the gap without."], "caution": "Some of these results are doubtful; see the notes after them.", "values": {"electron_mass_mₑ": 21, "electron_masses_by_direction_mₑ": {"in the ab plane": 18, "along c": 36}, "electron_density_of_states_mass_mₑ": 20, "effective_density_of_conduction_states_at_300_K_per_cm3": 2.2e+21, "conduction_bottom_at": "near k = (0.2, 0.2, 0)", "distance_to_the_next_conduction_band_eV": 0.0, "hole_mass_mₑ": 7.3, "hole_masses_by_direction_mₑ": {"in the ab plane": 5.5, "along c": 20}, "hole_density_of_states_mass_mₑ": 14, "effective_density_of_valence_states_at_300_K_per_cm3": 1.3e+21, "valence_top_at": "near k = (0.35, −0.18, 0.4)", "distance_to_the_next_valence_band_eV": 0.71}, "structure": {"cell": {"a": 7.814, "c": 8.285}, "sites": [["Cs", "1a", 0, 0, 0], ["Sc", "1d", "1/3", "2/3", 0.5], ["Sn", "1f", "2/3", "1/3", 0.5], ["I", "6l", 0.0246, 0.3781, 0.294]], "relaxed_in": "r²SCAN+rVV10", "starting_structure": "a calculated one from the Alexandria database"}, "ground_state": {"method": "r²SCAN+rVV10", "program": "dft", "energy_above_hull_meV_per_atom": 57, "magnetic_order": "none"}, "notes_on_the_results": {"on_the_method": {"known_error": "We have no test on bands as narrow as its electrons' and holes', whose masses depend strongly on the functional, and whose real carriers often hop as small polarons."}}, "run_times": {"this_property": ["r²SCAN+rVV10 single point with band energies, 2 runs (9 atoms, 3×3×3 k-mesh): 5 s (bands at 2 k-points) and 10 s (bands at 24 k-points) on 4 vCPUs (AMD EPYC).", "r²SCAN+rVV10 single point with band energies, 4 runs (9 atoms, 3×3×3 k-mesh): from 10 s (bands at 144 k-points) to 42 s (bands at 320 k-points) on 16 vCPUs, summing to 94 s.", "BoltzTraP2, band interpolation and Boltzmann transport (9 atoms, 4 bands, 388 irreducible k-points): 4 s on 4 vCPUs (AMD EPYC).", "Together these used 26 vCPU-minutes."]}}